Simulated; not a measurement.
{"formula": "VW8", "space_group": "I4/mmm", "property": "Bader charges", "method": {"name": "r²SCAN, with Bader's analysis of the density", "program": "our DFT code", "known_error": "In our tests on over 100 crystals, our DFT code's and VASP's mean charges of an element differed by 0.01 e in the median, and by about 0.3 e at most, in perchlorates, where our DFT code's match a calculation with all the electrons."}, "notes": ["Sites are numbered by element in the order of the structure's list, and are given only where an element's atoms differ by 0.05 e or more.", "A Bader charge is not an oxidation state: in a salt it's usually smaller, and in an alloy it also counts how the atoms share the space.", "Our own script averages the atoms' charges, and gives any maximum of the density on a bond between two like atoms of a non-metal or metalloid to those atoms.", "Electrons between the atoms, as in an electride, count as an atom's unless the density has a maximum there.", "The values leave out spin–orbit coupling."], "values": {"mean_charges_e": {"V": 0.86, "W": -0.11}, "charges_of_unlike_sites_e": {"W1": -0.16, "W2": -0.06}, "mean_basin_volumes_Å3": {"V": 10.2, "W": 16.3}}, "structure": {"cell": {"a": 9.447, "c": 3.151}, "sites": [["V", "2a", 0, 0, 0], ["W", "8h", 0.3347, 0.3347, 0], ["W", "8i", 0.3321, 0, 0]], "relaxed_in": "r²SCAN", "starting_structure": "a calculated one from the Open Quantum Materials Database"}, "ground_state": {"method": "r²SCAN", "program": "our DFT code", "energy_above_hull_meV_per_atom": 4, "magnetic_order": "none"}, "run_times": {"this_property": ["Our DFT code, r²SCAN single point with Bader charges (9 atoms, 648 k-points): 57 s on 4 vCPUs (AMD EPYC)."]}}